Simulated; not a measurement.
{"formula": "Sc2Rh2Ga3Ge", "space_group": "Cm", "property": "relaxed structure and formation energy", "method": {"name": "r²SCAN", "program": "dft", "known_error": "On alloys and other crystals with few anions or none in our tests, it missed measured formation enthalpies by 0.05 eV per atom and volumes by 1.5% on average. Its competing phases and elements may have used any of our builds. Put on one zero, their energies agreed within 0.13 meV per atom in nine of ten, but about one magnetic run in fifty ended in another state."}, "notes": ["A learned potential took the relaxation's first steps, and DFT finished it. No distortion of lower symmetry was looked for, except any that an order of spins or orbitals brings, so the crystal may be unstable against one.", "The hull is built from a list of measured and predicted phases of these elements, in the same method. Most of those were relaxed by a learned potential and then loosely by DFT, which in a few left the potential's cell as it was.", "In our tests the cohesive energies of 22 transition metals missed by 0.4 eV per atom on average, and a compound carries its elements' errors in proportion.", "The states at the Fermi level are averaged over about 0.1 eV.", "A label such as Sc1 counts that element's sites, in the structure's order.", "The formation energy is relative to hcp Sc (ferromagnetic in r²SCAN, unlike the real metal; the moments lower that metal by about 40 meV per Sc atom), fcc Rh, α-Ga and diamond Ge.", "Our list of phases has no other structure of this formula, so none was compared."], "structure": {"cell": {"a": 9.76, "b": 4.198, "c": 6.423, "beta": 90.44}, "sites": [["Sc", "2a", 0, 0, 0], ["Sc", "2a", 0.1639, 0, 0.5018], ["Rh", "2a", 0.2835, 0, 0.9906], ["Rh", "2a", 0.8804, 0, 0.5026], ["Ga", "2a", 0.4493, 0, 0.296], ["Ga", "2a", 0.4546, 0, 0.6967], ["Ga", "2a", 0.7138, 0, 0.1996], ["Ge", "2a", 0.7137, 0, 0.7972]], "relaxed_in": "r²SCAN", "before_relaxation": {"source": "a calculated one from the Open Quantum Materials Database", "space_group": "Cm", "cell": {"a": 9.845, "b": 4.221, "c": 6.459, "beta": 90.38}, "sites": [["Sc", "2a", 0, 0, 0], ["Sc", "2a", 0.166, 0, 0.5014], ["Rh", "2a", 0.2844, 0, 0.993], ["Rh", "2a", 0.8818, 0, 0.5033], ["Ga", "2a", 0.452, 0, 0.297], ["Ga", "2a", 0.4551, 0, 0.6986], ["Ga", "2a", 0.7139, 0, 0.2008], ["Ge", "2a", 0.714, 0, 0.7978]]}}, "values": {"formation_energy_eV_per_atom": -0.823, "energy_above_hull_meV_per_atom": 40, "cohesive_energy_eV_per_atom": 4.74, "band_gap_eV": 0.0, "states_at_fermi_level_per_eV_per_atom": 0.48, "unenhanced_sommerfeld_coefficient_mJ_per_K2_per_mol_of_atoms": 1.12, "density_g_per_cm3": 7.29, "volume_Å3_per_atom": 16.45, "magnetic_order": "none", "dimensions_of_bonding": 3, "is_polar": true, "nearest_neighbours_Å": {"Rh–Ge": 2.51, "Rh–Ga": 2.53, "Sc–Rh": 2.77}, "neighbours": {"Sc1": "5 Rh (3 at 2.77 to 2.98 and 2 at 3.39 to 3.44 Å), 7 Ga at 2.88 to 3.22 Å, 3 Ge (1 at 3.07 and 2 at 3.24 Å) and 2 Sc at 3.59 Å", "Sc2": "5 Rh (3 at 2.77 to 2.98 and 2 at 3.34 to 3.49 Å), 2 Ge at 2.87 Å, 8 Ga at 2.90 to 3.24 Å and 2 Sc at 3.59 Å", "Rh1": "2 Ge at 2.53 Å, 4 Ga (2 at 2.53 and 2 at 2.59 Å) and 4 Sc (1 at 2.77, 2 at 2.98 and 1 at 3.34 Å)", "Rh2": "1 Ge at 2.51 Å, 5 Ga (1 at 2.53, 2 at 2.54 and 2 at 2.58 Å) and 5 Sc (3 at 2.77 to 2.98 and 2 at 3.39 to 3.44 Å)", "Ga1": "3 Rh (1 at 2.53 and 2 at 2.58 Å), 2 Ga at 2.57 and 2.66 Å and 5 Sc (2 at 2.88, 1 at 3.09 and 2 at 3.24 Å) [2 more Ga at 3.17 Å]", "Ga2": "3 Rh (1 at 2.53 and 2 at 2.54 Å), 1 Ga at 2.57 Å, 1 Ge at 2.60 Å and 5 Sc (2 at 2.90, 1 at 3.09 and 2 at 3.19 Å)", "Ga3": "3 Rh (1 at 2.53 and 2 at 2.59 Å), 1 Ge at 2.58 Å, 1 Ga at 2.66 Å and 5 Sc (2 at 2.90, 1 at 3.08 and 2 at 3.22 Å) [2 more Ga at 3.17 Å]", "Ge": "3 Rh (1 at 2.51 and 2 at 2.53 Å), 2 Ga at 2.58 and 2.60 Å and 5 Sc (2 at 2.87, 1 at 3.07 and 2 at 3.24 Å) [2 more Ga at 3.22 Å]"}, "shortest_distances_of_other_pairs_Å": {"Rh–Rh": 3.89}, "lowest_mixture_of_other_formulas": [{"formula": "Sc2Rh3Ga9", "space_group": "C2/c", "share_of_atoms": 0.424, "formation_energy_eV_per_atom": -0.7, "structure_is_from": "Alexandria"}, {"formula": "ScRhGe", "space_group": "P-62m", "share_of_atoms": 0.375, "formation_energy_eV_per_atom": -1.055, "structure_is_from": "the Materials Project"}, {"formula": "Sc3RhGa5", "space_group": "P-62m", "share_of_atoms": 0.171, "formation_energy_eV_per_atom": -0.812, "structure_is_by_analogy": true}, {"formula": "ScRh2Ga", "space_group": "Fm-3m", "share_of_atoms": 0.03, "formation_energy_eV_per_atom": -1.038, "structure_is_from": "the Materials Project"}], "energy_above_that_mixture_meV_per_atom": 40}, "notes_on_the_results": {"notes": ["No lower state came from starting with parallel or opposed spins."]}, "run_times": {"relaxation_and_ground_state": ["The learned potential PET-MAD, first guess at the structure, which DFT may not use (8 atoms): 10 s on 4 vCPUs (AMD EPYC).", "r²SCAN single point, 8 runs (8 atoms): from 16 s (72 k-points, spin-polarised) to 41 s (240 k-points, spin-polarised, light settings) on 4 vCPUs, summing to 3.3 min.", "r²SCAN single point, 5 runs: from 11 s (8 atoms, 750 k-points) to 37 s (16 atoms, 144 k-points, spin-polarised, light settings) on 16 vCPUs (AMD EPYC), summing to 1.9 min.", "r²SCAN relaxation, 2 runs (8 atoms, 5 steps): 12 s (288 k-points) and 30 s (750 k-points) on 16 vCPUs (AMD EPYC).", "r²SCAN single point with band energies (8 atoms, 320 k-points, bands at 424 k-points): 20 s on 16 vCPUs (AMD EPYC).", "Together these used 61 vCPU-minutes."]}}